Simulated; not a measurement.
{"formula": "CuMg30AlO32", "space_group": "P4/mmm", "property": "band gap", "method": {"name": "HSE06, without phonons or spin–orbit coupling, but for the values that name the coupling", "program": "dft", "known_error": "In our tests on 80 compounds of Cu or Ag, HSE06 missed the measured gap by 0.35 eV on average, and was usually too narrow."}, "notes": ["Whether the gap is direct is left open, since the calculated cell is nearly 32 copies of a smaller one, whose bands it folds together.", "The remaining notes are on the crystal's structure and ground state.", "r²SCAN binds monovalent Cu in oxides too weakly against divalent Cu and the metal, by about 0.1 eV for each Cu atom in our test against measurement. So it makes Cu₂O unstable against CuO and Cu, though the real one is stable."], "caution": "The crystal's structure or ground state is in some doubt; see the notes after the results.", "values": {"band_gap_eV": 3.54, "gap_type": null, "least_direct_gap_eV": null, "band_gap_with_spin_orbit_eV": 3.53}, "structure": {"cell": {"a": 8.395, "c": 8.43}, "sites": [["Cu", "1a", 0, 0, 0], ["Mg", "1c", 0.5, 0.5, 0], ["Mg", "1d", 0.5, 0.5, 0.5], ["Mg", "2e", 0, 0.5, 0.5], ["Mg", "2f", 0, 0.5, 0], ["Mg", "4j", 0.2481, 0.2481, 0], ["Mg", "4k", 0.2501, 0.2501, 0.5], ["Mg", "8s", 0.2481, 0, 0.2468], ["Mg", "8t", 0.2496, 0.5, 0.2489], ["Al", "1b", 0, 0, 0.5], ["O", "2g", 0, 0, 0.2806], ["O", "2h", 0.5, 0.5, 0.2514], ["O", "4i", 0, 0.5, 0.2539], ["O", "4l", 0.2594, 0, 0], ["O", "4m", 0.2391, 0, 0.5], ["O", "4n", 0.251, 0.5, 0], ["O", "4o", 0.2485, 0.5, 0.5], ["O", "8r", 0.2494, 0.2494, 0.2504]], "relaxed_in": "r²SCAN", "starting_structure": "a calculated one from the Materials Project"}, "ground_state": {"method": "r²SCAN", "program": "dft", "energy_above_hull_meV_per_atom": 25, "band_gap_eV": 1.96, "magnetic_order": "none"}, "notes_on_the_results": {"notes": ["The gap with spin–orbit coupling is HSE06's, less the 0.01 eV that the coupling takes from the gap in r²SCAN on this structure.", "The remaining notes are on the crystal's structure and ground state.", "Learned potentials relaxed some other structures of this formula and put them higher, and DFT didn't calculate them, so one may still be lower."]}, "run_times": {"this_property": ["HSE06 single point with band energies (64 atoms, 3×3×3 k-mesh, bands at 5 k-points): 70 s on 32 vCPUs (AMD EPYC).", "r²SCAN+SOC single point with band energies (64 atoms, 3×3×3 k-mesh, with a search for the band edges over many further k-points): 75 s on 16 vCPUs (AMD EPYC).", "Together these used 57 vCPU-minutes.", "Of these, the runs added for a study of the band edges with spin–orbit coupling (methods run: r²SCAN+SOC) used 20 vCPU-minutes.", "A calculation may also rest on runs that weren't added for it."]}}